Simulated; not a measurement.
{"formula": "RaAg6F12", "space_group": "R-3m", "property": "electric field gradients and quadrupole couplings", "method": {"name": "r²SCAN", "program": "dft", "known_error": "In our tests on 74 crystals, none a known magnet or with a U, 83 quadrupole couplings lay typically 10% from the measured ones, but small ones can be far off, and in four salts with nearly degenerate d orbitals Fe's Mössbauer splittings were mostly 1.6 to 3 times too large."}, "notes": ["The gradients are for atoms at rest. Vzz is the tensor's principal value of largest size. A site's number counts its element's sites in the structure's order.", "We haven't compared a gradient at Ra with measurement, so the known error doesn't cover it.", "The values leave out spin–orbit coupling.", "The remaining notes are on the crystal's structure and ground state.", "Nearly all the compounds of Ra from which the hull is built are copies of like elements' compounds, so a missing competing phase is likelier than usual.", "r²SCAN can choose the wrong magnetic order, or give one to a crystal that really has none."], "caution": "The crystal's structure or ground state is in some doubt; see the notes after the results.", "values": {"sites": {"Ag": {"Vzz_1e21_V_per_m2": -5.4, "asymmetry": 0.74}, "Ra": {"Vzz_1e21_V_per_m2": 19.7, "asymmetry": 0.01}, "F1": {"Vzz_1e21_V_per_m2": 12.4, "asymmetry": 0.29}, "F2": {"Vzz_1e21_V_per_m2": 16.9, "asymmetry": 0.26}}}, "structure": {"cell": {"a": 11.239, "c": 7.732}, "sites": [["Ag", "18h", 0.1247, 0.8753, 0.6534], ["Ra", "3a", 0, 0, 0], ["F", "18f", 0.2512, 0, 0], ["F", "18h", 0.0833, 0.9167, 0.3268]], "relaxed_in": "r²SCAN", "starting_structure": "a guess, made by putting other elements into another crystal's structure, with its cell estimated from like compounds, by learned potentials and a fit to DFT's volumes"}, "ground_state": {"method": "r²SCAN", "program": "dft", "energy_above_hull_meV_per_atom": 10, "magnetic_order": "antiferromagnetic"}, "notes_on_the_results": {"notes": ["By Löwdin's projections, Ag's d orbitals hold 9.48 electrons, and dxy + dx²−y² − (dxz + dyz)/2 − dz² is −0.37, with z along the axis of Vzz. These counts move charge from anions to cations, so they compare only between sites with like neighbours, and to about 0.03 electron. A positive imbalance makes Vzz more positive, but uneven p orbitals, which aren't counted, often outweigh it.", "The gradients are those of the magnetic state, whose order, uneven filling of the orbitals or slight distortion can give a site a gradient or an asymmetry that the structure's symmetry forbids. Where it makes a site's atoms differ, the largest is given. Vzz runs from −5.40 to −3.30 at Ag and from +11.8 to +12.4 at F1.", "The remaining notes are on the crystal's structure and ground state.", "In its magnetic order, a distortion strains the crystal by up to 0.4% and shifts atoms by up to 0.03 Å, which is averaged out in the structure that is given.", "The ground state's band edges weren't searched for again with spin–orbit coupling, so its gap with that may be too wide.", "Without a U, the gap in r²SCAN of a compound with moments on an open d shell can be several times too narrow."]}, "run_times": {"this_property": ["r²SCAN single point with electric field gradients (38 atoms, 216 k-points, spin-polarised): 3.4 min on 16 vCPUs (Intel Xeon).", "r²SCAN single point (38 atoms, 216 k-points, spin-polarised): 7.4 min on 16 vCPUs (Intel Xeon).", "Together these used 2.9 vCPU-hours."]}}